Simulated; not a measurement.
{"material": "amorphous Ti₄₄Sc₃₁Ta₂₅ oxide", "family": "amorphous high-κ oxides", "design": {"base": "Ti", "second": "Sc", "second_percent": 31, "third": "Ta", "third_percent": 25, "fourth": null, "fourth_percent": 0, "nitrogen": 0}, "nominal_atomic_percent": {"O": 66.33, "Sc": 10.44, "Ta": 8.42, "Ti": 14.81}, "method": "One cell of this glass, which learned potentials quenched from the melt and DFT then relaxed. One cell's values scatter about the glass's. Springs kept the hot anions from pairing. So fast a quench leaves more disorder than a real glass has, and the composition may really crystallise or unmix. VASP then calculated the cells in r²SCAN+rVV10 at one k-point, without spin. A cell counts as relaxed if no force is over 0.15 eV/Å. A learned potential proposes how the ions follow a strain or a field, and directions in which it slides are pinned. That can leave one cell's modulus a fifth too high. The moduli are Voigt's averages, an upper bound. Neighbours are counted within 1.32 times the cation's usual distance to its three nearest anions, and their means are over the cations. The mean bond length averages each kind of bond's median. The formation energy is from the elements' crystals and molecules, whose runs had their own cutoff and k-meshes, with no correction. The electrons' responses are plain r²SCAN's. The spectrum is of independent electrons on a finer mesh, with the empty bands raised by HSE06's shift. Tauc's line is fitted where α is 30,000 to 200,000 per cm, and no gap is given where it ends well below the cells' lowest transitions. The index is at 633 nm, from ε∞ in a finite field, with that spectrum's dispersion.", "check_against_measurements": {"summary": "Against measurements on dense films and bulk glasses of oxides and oxynitrides, this method's mean error, and its root-mean-square error in a change, were: density 1% low and 5% (45 cases); Young's modulus 18% low and 21% (29 cases); index 1% high and 3% (34 cases); dielectric constant κ 3% low and 37% (76 cases); Tauc gap 13% low and 23% (31 cases, and 1 with no value). Over amorphous materials of all sorts, they were 1% high and 2% for 50 bond lengths, and 1% high and 13% for 53 coordination numbers. No formation energy or thermal conductivity was compared.", "properties": {"density": {"bar": "met", "least_change_taken_as_resolved": "12%"}, "Young's modulus": {"bar": "missed, with an error in a change of 21% (23% among films), against a bar of 11% and 64% for predicting no change", "least_change_taken_as_resolved": "26%"}, "refractive index": {"bar": "missed, with an error in a change of 4.1% among films, against a bar of 3.5% and 19% for predicting no change", "least_change_taken_as_resolved": "7%"}, "dielectric constant κ": {"bar": "missed, with an error in a change of 37% (45% among films), against a bar of 15% and 90% for predicting no change", "least_change_taken_as_resolved": "57%"}, "Tauc gap": {"bar": "missed, with an error in a change of 23%, against a bar of 9% and 39% for predicting no change", "least_change_taken_as_resolved": "26%"}, "mean bond length": {"bar": "missed, with an error in a change of 2.7% among films, against a bar of 2% and 22% for predicting no change", "least_change_taken_as_resolved": "4%"}, "mean coordination number": {"bar": "missed, with an error in a change of 13% (15% among films), against a bar of 10% and 69% for predicting no change", "least_change_taken_as_resolved": "17%"}}}, "atoms_in_the_cell": {"O": 69, "Sc": 11, "Ta": 9, "Ti": 15}, "density_g_per_cm3": 5.183, "youngs_modulus_gpa": 101.781, "mean_coordination": 5.857, "mean_bond_length_angstrom": 2.027, "formation_energy_ev_per_atom": -3.349, "static_dielectric_constant": 23.481, "refractive_index": 2.21, "tauc_gap_ev": 4.109, "bulk_modulus_gpa": 68.387, "shear_modulus_gpa": 40.649, "electronic_dielectric_constant": 4.655, "hse06_gap_between_levels_at_gamma_ev": 4.241, "failures": [], "structure_from_the_learned_potential": {"cubic_cell_side_angstrom": 10.841, "positions_angstrom": {"O": [[10.707, 9.363, 4.778], [8.385, 1.788, 1.804], [0.915, 8.173, 8.896], [0.366, 6.929, 0.248], [3.793, 4.5, 6.453], [3.981, 8.326, 2.508], [6.899, 7.885, 3.898], [8.149, 7.076, 6.01], [9.248, 4.564, 2.067], [5.649, 4.497, 4.036], [5.948, 6.047, 6.505], [0.959, 6.026, 2.584], [0.022, 2.122, 1.819], [6.324, 3.176, 6.554], [5.939, 7.06, 1.386], [3.19, 6.826, 7.919], [0.121, 4.208, 0.048], [10.112, 6.458, 4.7], [6.68, 0.706, 7.168], [5.606, 1.457, 9.85], [2.196, 0.649, 2.262], [5.936, 1.812, 4.128], [9.548, 8.947, 10.69], [7.516, 9.408, 5.941], [2.143, 8.305, 4.5], [9.383, 1.629, 7.475], [5.381, 6.053, 9.32], [2.739, 2.073, 10.307], [1.556, 6.14, 5.948], [5.455, 10.091, 3.916], [4.561, 3.504, 8.833], [10.27, 1.674, 10.355], [8.448, 4.499, 4.78], [2.234, 9.101, 6.944], [10.462, 6.58, 7.619], [4.571, 2.181, 1.667], [1.568, 8.625, 2.203], [8.078, 4.863, 7.619], [3.284, 6.02, 1.643], [10.582, 10.313, 2.19], [8.414, 10.337, 3.641], [3.166, 5.429, 4.044], [8.473, 1.864, 4.67], [2.1, 3.703, 1.761], [7.193, 9.592, 1.369], [4.852, 10.405, 1.25], [0.275, 1.044, 4.122], [0.491, 3.75, 4.041], [7.917, 0.263, 9.682], [9.466, 7.758, 2.532], [4.947, 9.19, 6.725], [1.925, 4.131, 8.039], [1.462, 2.203, 6.292], [6.04, 9.44, 9.667], [1.114, 0.607, 8.681], [3.501, 9.884, 9.34], [10.549, 4.099, 6.409], [2.882, 10.663, 4.612], [1.373, 9.915, 10.814], [3.851, 7.755, 10.586], [4.508, 7.471, 5.001], [9.232, 9.064, 8.066], [8.327, 6.649, 9.482], [6.603, 7.914, 7.894], [2.761, 5.311, 10.162], [3.949, 1.287, 7.293], [4.917, 4.355, 0.636], [8.272, 3.168, 10.134], [3.137, 2.623, 3.865]], "Sc": [[2.246, 2.1, 8.095], [4.249, 0.849, 3.173], [4.003, 4.086, 2.562], [7.396, 9.83, 8.022], [1.173, 1.047, 0.326], [1.811, 4.149, 5.792], [10.371, 2.168, 5.854], [4.608, 8.236, 8.725], [7.02, 0.206, 4.926], [3.197, 9.319, 0.744], [8.951, 8.32, 4.509]], "Ta": [[6.978, 3.279, 4.83], [9.322, 5.533, 6.38], [9.832, 7.783, 9.175], [5.482, 1.973, 7.899], [10.59, 8.485, 1.326], [1.197, 10.017, 3.709], [5.935, 8.713, 2.491], [9.444, 3.135, 0.81], [1.464, 5.317, 0.684]], "Ti": [[1.508, 2.393, 3.081], [1.798, 9.835, 8.887], [2.71, 7.067, 3.212], [1.518, 7.309, 7.198], [3.519, 9.177, 5.562], [10.337, 5.222, 3.42], [6.323, 7.893, 5.881], [9.405, 0.848, 3.015], [6.953, 6.157, 8.347], [4.654, 5.552, 5.29], [6.421, 10.614, 0.03], [4.739, 6.232, 0.344], [4.41, 2.651, 10.777], [8.926, 1.69, 9.175], [3.421, 4.995, 8.396]]}}, "structure_relaxed_by_dft": {"cubic_cell_side_angstrom": 10.812, "positions_angstrom": {"O": [[10.685, 9.336, 4.793], [8.315, 1.77, 1.771], [0.988, 8.151, 8.835], [0.32, 6.932, 0.191], [3.771, 4.476, 6.418], [3.929, 8.303, 2.515], [6.88, 7.883, 3.926], [8.138, 7.034, 6.025], [9.148, 4.557, 2.028], [5.612, 4.486, 4.011], [5.937, 6.01, 6.505], [0.899, 6.014, 2.54], [10.787, 2.126, 1.793], [6.316, 3.152, 6.516], [5.909, 7.034, 1.432], [3.234, 6.817, 7.861], [0.084, 4.201, 0.017], [10.098, 6.445, 4.682], [6.704, 0.685, 7.204], [5.597, 1.447, 9.838], [2.171, 0.647, 2.223], [5.942, 1.796, 4.095], [9.495, 8.936, 10.649], [7.539, 9.374, 5.959], [2.199, 8.304, 4.497], [9.377, 1.518, 7.436], [5.39, 6.033, 9.312], [2.728, 2.077, 10.304], [1.555, 6.131, 5.92], [5.337, 10.021, 4.054], [4.505, 3.468, 8.79], [10.202, 1.684, 10.298], [8.451, 4.506, 4.71], [2.319, 9.121, 6.91], [10.48, 6.531, 7.618], [4.54, 2.19, 1.683], [1.524, 8.604, 2.204], [8.077, 4.82, 7.574], [3.24, 6.025, 1.625], [10.523, 10.296, 2.177], [8.357, 10.315, 3.651], [3.134, 5.44, 4.035], [8.463, 1.871, 4.65], [2.065, 3.708, 1.735], [7.169, 9.533, 1.404], [4.863, 10.367, 1.336], [0.267, 1.045, 4.09], [0.472, 3.75, 3.995], [7.922, 0.245, 9.698], [9.397, 7.737, 2.531], [4.971, 9.172, 6.737], [1.898, 4.142, 7.999], [1.489, 2.192, 6.271], [6.053, 9.409, 9.683], [1.148, 0.648, 8.696], [3.52, 9.899, 9.345], [10.515, 4.04, 6.365], [2.839, 10.685, 4.58], [1.361, 9.876, 10.771], [3.84, 7.749, 10.56], [4.553, 7.462, 5.02], [9.282, 8.996, 8.056], [8.354, 6.598, 9.46], [6.607, 7.879, 7.904], [2.737, 5.319, 10.121], [3.967, 1.242, 7.26], [4.87, 4.354, 0.636], [8.193, 3.171, 10.066], [3.092, 2.643, 3.853]], "Sc": [[2.291, 2.123, 8.067], [4.227, 0.858, 3.182], [3.968, 4.094, 2.551], [7.455, 9.769, 8.041], [1.13, 1.034, 0.275], [1.805, 4.142, 5.734], [10.366, 2.103, 5.845], [4.617, 8.241, 8.707], [6.999, 0.203, 4.973], [3.181, 9.32, 0.76], [8.919, 8.298, 4.517]], "Ta": [[6.969, 3.283, 4.788], [9.353, 5.525, 6.38], [9.885, 7.711, 9.189], [5.486, 1.959, 7.884], [10.514, 8.484, 1.326], [1.19, 9.995, 3.705], [5.877, 8.673, 2.514], [9.37, 3.134, 0.772], [1.426, 5.306, 0.672]], "Ti": [[1.478, 2.381, 3.029], [1.834, 9.833, 8.828], [2.593, 7.027, 3.169], [1.577, 7.35, 7.133], [3.644, 9.205, 5.458], [10.213, 5.173, 3.419], [6.324, 7.852, 5.902], [9.344, 0.855, 2.999], [6.972, 6.115, 8.34], [4.643, 5.544, 5.28], [6.447, 10.584, 0.071], [4.725, 6.228, 0.336], [4.4, 2.641, 10.755], [8.868, 1.687, 9.115], [3.4, 4.991, 8.365]]}}, "run_times": ["melt and quench on the learned potential PET-MAD-S 1.6 (with VASP's single points, to correct its pressure), 6 runs (98 to 104 atoms): 3,354 to 4,027 s each on 4 vCPUs (Intel Xeon).", "r²SCAN+rVV10 relaxation in VASP, 6 runs (98 to 104 atoms): 282 to 7,412 s each on 16 vCPUs (AMD EPYC, Intel Xeon).", "r²SCAN response to a field in VASP, 4 runs (98 to 104 atoms): 1,078 to 4,043 s each on 16 vCPUs (AMD EPYC, Intel Xeon).", "r²SCAN+rVV10 force constants in VASP, 4 runs (98 to 104 atoms): 746 to 2,977 s each on 16 vCPUs (AMD EPYC, Intel Xeon).", "r²SCAN+rVV10 elastic constants in VASP, 5 runs (98 to 104 atoms): 978 to 2,597 s each on 16 vCPUs (AMD EPYC, Intel Xeon).", "HSE06 levels in VASP, 4 runs (98 to 104 atoms): 201 to 314 s each on 16 vCPUs (AMD EPYC, Intel Xeon).", "r²SCAN optical spectrum in VASP, 4 runs (98 to 104 atoms): 953 to 1,501 s each on 16 vCPUs (AMD EPYC).", "r²SCAN+rVV10 elastic constants in VASP, with no result: 1,032 s on 16 vCPUs (Intel Xeon)."]}